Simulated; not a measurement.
{"formula": "YbCd2Sb2", "space_group": "P-3m1", "property": "surface energy and work function", "of": {"face": "(0 0 0 1)", "termination": "Cd, with Sb at 1.01 Å beneath it as cut"}, "method": {"name": "r²SCAN+rVV10 on a slab", "program": "dft", "known_error": "In our r²SCAN tests, work functions were 0.2 eV too low on average and up to 0.7 (37 faces of 16 crystals), and five elements' mean surface energies within 21% of measurement; compounds' are untested."}, "notes": ["The surface stress is rough: in our test on one face of a metal, it went from 0.8 to 1.9 N/m with the mesh and the thickness.", "The cut breaks 16.0 Cd–Cd (3.32 Å) and 10.7 Cd–Sb (2.97 Å) bonds per nm², for the two new faces together.", "The slab is bare and stoichiometric. A learned potential (PET-OMat) chose its cut and starting positions, from which r²SCAN+rVV10 relaxed it. A reconstruction may have been missed, and no other thickness was tried.", "The values leave out spin–orbit coupling.", "The remaining notes are on the crystal's structure and ground state.", "r²SCAN binds trivalent Yb too weakly, by about 0.6 eV for each Yb atom beyond its usual error, and divalent YbCl₂ by 0.4, in our tests against measurement."], "caution": "The crystal's structure or ground state is in some doubt; see the notes after the results.", "structure": {"cell": {"a": 4.652, "c": 7.428}, "sites": [["Yb", "1a", 0, 0, 0], ["Cd", "2d", "1/3", "2/3", 0.3684], ["Sb", "2d", "1/3", "2/3", 0.7681]], "relaxed_in": "r²SCAN+rVV10", "starting_structure": "a calculated one from the Materials Project", "slab": {"atoms": 10, "thickness_A": 14.9, "surface_cell": {"a": 4.65, "b": 4.65, "gamma": 120.0}}}, "values": {"surface_energy_J_per_m2": 0.58, "work_function_eV": 3.46, "tensile_surface_stress_averaged_over_directions_N_per_m": -0.3, "outer_atoms_move_out_from_slab_middle_A": {"Cd": -0.32}}, "ground_state": {"method": "r²SCAN+rVV10", "program": "dft", "energy_above_hull_meV_per_atom": 0, "magnetic_order": "none"}, "notes_on_the_results": {"notes": ["The remaining notes are on the crystal's structure and ground state.", "r²SCAN puts ytterbium's filled 4f states too high, which often closes a gap. In that functional the crystal's electrons nearly fill whole bands, so the real one may well be a semiconductor.", "Spin–orbit coupling takes the ground state's density of states at the Fermi level from 0.17 to 1.43 per eV per atom. So large a change may come from a sharp peak, and is then unreliable."]}, "run_times": {"this_property": ["The learned potential PET-OMat, first guess at the structure, which DFT may not use (5 atoms): 11 s on 4 vCPUs (AMD EPYC).", "The learned potential PET-OMat, screening and relaxations of candidate slabs, 3 runs (at most 112 atoms): from 33 s (1 face) to 3.8 min (12 faces) on 16 vCPUs (AMD EPYC), summing to 5.2 min.", "r²SCAN+rVV10 relaxation in a fixed cell, 3 runs (cell with vacuum): from 12 s (10 atoms, 64 k-points, 6 steps) to 1.8 min (30 atoms, 25 k-points, 7 steps) on 16 vCPUs (AMD EPYC), summing to 3.2 min.", "r²SCAN+rVV10 single point, 4 runs: from 27 s (5 atoms, 1,632 k-points) to 75 s (30 atoms, 49 k-points, cell with vacuum) on 16 vCPUs (AMD EPYC), summing to 3.0 min.", "r²SCAN+rVV10 single point, 2 runs: 22 s (10 atoms, 144 k-points, cell with vacuum) and 22 s (5 atoms, 1,296 k-points) on 4 vCPUs (AMD EPYC).", "Together these used 3.1 vCPU-hours.", "These runs were for 3 cuts of its faces together."]}}